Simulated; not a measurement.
{"formula": "BaSr2MgSi2O8", "space_group": "P-3m1", "property": "point defect", "of": {"defect": "Ba vacancy"}, "method": {"name": "DD-RSH-CAM supercell at one k-point, with the atoms held where r²SCAN left them after a search in PBEsol, and corrected for its size", "program": "VASP 6.6.1, with our DFT code for the band gap and the permittivities, and pydefect 0.10.1 for the correction", "known_error": "This sort of defect wasn't checked systematically, but donors' levels deeper than 0.1 eV were 0.4 eV from measured ones on average, and anion vacancies' 0.2 eV."}, "notes": ["Charges from +2 to −2 were calculated, in a supercell of 84 atoms whose images lie 9.5 Å apart. There, at one mean-value k-point, away from Γ, VASP relaxed 29 defect structures with PBEsol, and then, with r²SCAN, the best at each charge that the defect held. A relaxation stops, often at its first step in the second functional, once it is predicted to gain under 4 meV more in the first or 8 meV in the second, and that gain is counted. One that runs out of steps may have up to 50 meV left. The size correction (after Kumagai and Oba) uses a static permittivity of 9.8 to 18.4 by axis.", "The remaining notes are on the crystal's structure and ground state.", "The gap in r²SCAN is typically 20 to 30% too narrow, by our tests."], "caution": "Some of these results are doubtful; see the notes after them.", "structure": {"cell": {"a": 5.495, "c": 7.02}, "sites": [["Ba", "1a", 0, 0, 0], ["Sr", "2d", "1/3", "2/3", 0.3381], ["Mg", "1b", 0, 0, 0.5], ["Si", "2d", "1/3", "2/3", 0.7706], ["O", "2d", "1/3", "2/3", 0.9988], ["O", "6i", 0.1751, 0.8249, 0.6771]], "relaxed_in": "r²SCAN", "starting_structure": "a calculated one from the Materials Project"}, "values": {"host_band_gap_eV": 8.55, "stable_charges": [0, -1, -2], "further_charges_may_be_stable": true, "transition_levels": [{"charges": "0/-1", "above_valence_band_eV": 2.19, "below_conduction_band_eV": 6.36}, {"charges": "-1/-2", "above_valence_band_eV": 2.33, "below_conduction_band_eV": 6.22}]}, "ground_state": {"method": "r²SCAN", "program": "our DFT code", "energy_above_hull_meV_per_atom": 0, "magnetic_order": "none"}, "notes_on_the_results": {"notes": ["VASP then ran DD-RSH-CAM on three of the defect's structures and on the perfect cell, with the atoms held. Those are the states that were stable in r²SCAN or might become so. The valence-band top is the perfect cell's highest level, moved by r²SCAN's step from its k-point to the true top, and the gap of 8.6 eV is DD-RSH-CAM's by our DFT code. DD-RSH-CAM's share of exact exchange falls from 100% at short range to 32% at long range, which is the inverse of the crystal's electronic permittivity, and is half way between at 0.3 Å.", "A hybrid can put a charge's structures and spins in another order than r²SCAN does, and tends to favour bonds between anions. So any other one that r²SCAN had relaxed was to be repeated too, if by r²SCAN's differences of energy it would come within 0.2 eV of being stable in DD-RSH-CAM, within 0.5 eV at a charge that DD-RSH-CAM hadn't yet run, or within 0.8 eV where it has more such bonds than r²SCAN's choice. That added two runs, at a charge of 0. By those, the charge of 0 comes out stable too. Four further states at a charge of +2 and +1 were left out, since r²SCAN holds their carriers only loosely. One of them is probably stable all the same.", "As the Fermi level rises through the gap, the defect's charge seems to go from 0 to −1, then −2. (0/−1) lies 2.19 eV above the valence-band top and 6.36 eV below the conduction-band bottom. (−1/−2) lies 2.33 eV above the valence-band top and 6.22 eV below the conduction-band bottom. No positive state was found to be stable in the gap.", "Counting from the valence-band top, the study from r²SCAN's energies, in HSE06's gap of 6.7 eV, has (0/−1) not settled; (−1/−2) at 1.71 eV. That puts (−1/−2) 4.95 eV below HSE06's conduction-band bottom. That study's energy at a charge of −1 isn't plain r²SCAN's, whose self-interaction tends to spread a carrier. The trapped hole's energy is taken from its orbital, as calculated in the same structure without that carrier.", "At a charge of −2, its 12 nearest O (at first 2.81 to 3.17 Å away) move about 0.1 Å outwards. At a charge of −1, with one unpaired electron and 91% of the atoms' spin on two O, its 12 nearest O (at first 2.81 to 3.17 Å away) move by up to 0.4 Å outwards. At a charge of 0, its 12 nearest O (at first 2.81 to 3.17 Å away) move by up to 0.4 Å outwards and 0.3 Å inwards, and two O have formed a bond of 1.53 Å.", "At a charge of 0, DD-RSH-CAM leaves a force of 1.7 eV/Å, net of any in the perfect cell, on an atom, so that state might gain up to some tenths of an eV by relaxing. With self-interaction taken out, the study in r²SCAN traps a hole 1.71 eV from the valence-band top, at a charge of −1. Methods can differ by half an eV or more on such a carrier, even on one structure.", "At a charge of 0 or above, the vacancy's holes can bond the anions around it in many ways. So further starting structures brought those anions together, or moved one towards the empty site. The most promising new structures, if any, were also relaxed in r²SCAN, and count where it finds them clearly lower. A still lower one isn't ruled out. At a charge of +1, r²SCAN's own state would be stable. It is left out, since this method can't put a further hole's energy on the same footing as the trapped first one's, so the defect may well turn positive.", "The charge −1 is stable by only 0.07 eV, which is within this method's error, so it may not be stable at all. In our tests on nine oxides of Zn, Cd or main-group metals, DD-RSH-CAM's gap was always wider than the measured one, by 0.7 eV on average. So this gap may be too wide, and levels may lie nearer one edge or both than is given.", "Separate calculations, on this crystal or similar ones, suggest that, at a charge of 0, −1 or −2, the vacancy may have a lower structure than this search found, in which an atom of another element has left its own site for the empty one. So a level may be off by some tenths of an eV. The values and notes are for the structures that were found, which may persist behind a barrier that wasn't calculated."]}, "run_times": {"this_property": ["Our DFT code, r²SCAN DFPT permittivity and Born charges with their ground state (14 atoms, 72 k-points, further k-points of its own for the field's response): 10 s on 16 vCPUs (AMD EPYC).", "Our DFT code, RPA@r²SCAN dielectric matrix at one q-point with its ground state (14 atoms, 9 k-points, 766 empty bands, 150 eV screening cutoff): 14 s on 16 vCPUs (AMD EPYC).", "Our DFT code, DD-RSH-CAM single point (14 atoms, 36 k-points): 18 s on 16 vCPUs (AMD EPYC).", "Our DFT code, r²SCAN single point (14 atoms, 72 k-points): 6 s on 4 vCPUs (AMD EPYC).", "Our DFT code, HSE06 single point (14 atoms, 36 k-points): 16 s on 16 vCPUs (AMD EPYC).", "Our DFT code, r²SCAN single point with band energies (14 atoms, 108 k-points, bands at 4 k-points): 10 s on 4 vCPUs (AMD EPYC).", "Our DFT code, r²SCAN DFPT Γ-point phonons, permittivity and Born charges with their ground state (14 atoms, 72 k-points, further k-points of its own for the field's response): 21 s on 16 vCPUs (AMD EPYC).", "pydefect, finite-size charge corrections, 35 runs: 2 to 9 s each on 4 vCPUs, summing to 1.9 min.", "Its runs, timed or not, include those on the perfect crystal, and the semilocal search for the defect's structures."]}}